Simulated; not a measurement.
{"formula": "Tl3Y(BO3)2", "space_group": "P-3m1", "property": "spin–orbit splittings at the band edges", "method": {"name": "r²SCAN with spin–orbit coupling", "program": "dft", "known_error": "In our tests on 11 semiconductors with no atom heavier than tellurium, r²SCAN's split-off energies were typically 5% under the measured ones (in Carrier and Wei, arXiv:cond-mat/0403409), while its gaps are usually too narrow, and its spin splittings have had only one test against measurement (Sakano et al., arXiv:1205.3005)."}, "notes": ["The bands, and so the gap, were made self-consistent with spin–orbit coupling, with no atom moved.", "The crystal has an inversion, which with time reversal keeps every level twofold, so no band's spins are split.", "Coordinates of k are in the reciprocal axes of the conventional cell.", "The remaining notes are on the crystal's structure and ground state.", "The gap in r²SCAN is typically 20 to 30% too narrow, by our tests.", "With spin–orbit coupling a gap in r²SCAN is usually too narrow, so it needn't be nearer the real one than the gap without."], "structure": {"cell": {"a": 5.467, "c": 7.365}, "sites": [["Tl", "1a", 0, 0, 0], ["Tl", "2d", "1/3", "2/3", 0.2086], ["Y", "1b", 0, 0, 0.5], ["B", "2d", "1/3", "2/3", 0.686], ["O", "6i", 0.1878, 0.8122, 0.6868]], "relaxed_in": "r²SCAN", "starting_structure": "a calculated one from the Alexandria database"}, "values": {"r²SCAN_gap_without_the_coupling_eV": 2.57, "r²SCAN_gap_with_the_coupling_eV": 2.41, "valence_top_at": "Γ", "conduction_bottom_at": "near k = (0.25, 0.23, 0.5)", "valence_spin_splitting_meV": 0, "valence_spin_splitting_coefficient_α_eV_Å": 0, "conduction_spin_splitting_meV": 0, "conduction_spin_splitting_coefficient_α_eV_Å": 0}, "ground_state": {"method": "r²SCAN", "program": "dft", "energy_above_hull_meV_per_atom": 43, "magnetic_order": "none"}, "notes_on_the_results": {"notes": ["Without the coupling, neither edge is a threefold level that lies clear of the other bands, so no split-off energy is given."]}, "run_times": {"this_property": ["r²SCAN+SOC single point with band energies (12 atoms, 75 k-points, with a search for the band edges over many further k-points): 10 s on 16 vCPUs (Intel Xeon)."]}}